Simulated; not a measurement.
{"material": "amorphous HfAl₂O₅", "defect": "Cr in place of Al", "method": "These results are calculated by density functional theory, in the hybrid HSE06 unless a key names another functional. The film is modelled by 6 periodic cells, with no surface, which were chosen from 8 for a low energy and a wide gap. First the learned potential PET-MAD-S 1.6 quenched them from the melt at about 70 K/ps, with springs to keep hot anions from pairing. r²SCAN then aged each by keeping whichever of over 100 local disturbances lowered it, and r²SCAN+rVV10 relaxed it to zero stress. Plain r²SCAN then relaxed its atoms once more. Each site is a random Al atom of a cell. The film only relaxes about the defect, and isn't melted or annealed with it, so an impurity that was there during growth may be bonded otherwise. Our plane-wave PAW DFT code relaxed each charge at fixed volume and spin, first in r²SCAN (500 eV) from distorted starts and from the neighbouring charges' structures, and then in HSE06 (450 eV) from the best of those, and at some sites also from the bond that two holes make in the cell with nothing added, at the k-point (¼, ¼, ¼), with Γ too for the band edges. Spin–orbit coupling and zero-point motion are left out. Charged cells have Kumagai and Oba's correction, and vertical levels that of Gake et al., both in our own code, with the film's dielectric constants from perturbation theory in r²SCAN, at Γ in one to three of its cells. A carrier that is trapped away from the defect gets a point charge of its own, even in a neutral cell. Where such a neutral has one pair and no spin, the defect's point charge is shifted by the dipole of the ions' moves. With a distant carrier the correction is rough, and can be off by more than the error stated below.", "known_error": "In our tests, mostly on vacancies, H and main-group guests in oxides and nitrides, a site's thermodynamic level in HSE06 moved by 0.05 eV in VASP at the same structures (root mean square), by 0.2 in a cell four times as large, and by 0.2 with 60% more starts, which moved a mean of six sites by 0.1. Most hardly moved, and a few by 1 eV or more. Those starts moved HSE06's vertical levels by 0.4 eV, and formation energies in both HSE06 and r²SCAN by 0.2, apart from two sites in Si₃N₄. Where we compared them, HSE06's gaps of such cells lay from about 1.5 eV under measured ones (SiO₂ and AlN) to about 1 over (Nb₂O₅), so whether a level near an edge is in a real film's gap isn't settled.", "check_against_measurements": "In HSE06, eleven vertical levels in amorphous oxides were 0.9 eV from measured absorption, photoemission and detrapping energies (root mean square), which misses our bar of 0.6, though an absorption also has the attraction that these leave out. The error in a change was 1.2 eV, against 2.1 for predicting none. HSE06's thermodynamic levels in two silicate glasses failed against redox potentials in melts: under 80% of pairs were in order, and changes were worse than predicting none. A melt compensates each charge and these cells don't, and the errors follow the defect's charge, by about 1 eV for each unit.", "definitions": "A level is the Fermi level at which two relaxed charges are equal in energy, whatever barrier lies between them. A vertical level keeps the atoms of its first charge, and has no attraction between electron and hole. Each method's edges are its own highest filled and lowest empty levels of the same cell with nothing added. They can be tail states, and they and the film's own traps can lie on the miscoordinated atoms that a fast quench leaves. U is the level at which a charge gains an electron less that at which it loses one. It is given only at sites where every carrier is on or beside the defect, and the spin on the Cr changes in both steps with no bond between anions made or broken, so its mean needn't be the difference of the mean levels. A carrier counts as spread if under about half of it lies in a sphere of 15 atoms' volume. So small a cell can't hold a shallow, hydrogen-like state. A state with no unpaired electron is spin-restricted. Some vertical levels' final states were also tried with two unpaired electrons, of parallel or opposed spins, and the lowest that is on or beside the defect counts. Each method has its own state of each charge, which is the lowest that it found before any correction, except that one with a spread carrier has to be 0.7 eV lower to count, and one with a carrier trapped elsewhere 0.5 eV. Charges that weren't tried can be lower, as the film itself can trap further carriers. A bond is any contact within 0.45 Å of the covalent radii's sum that no third atom bridges at over 80°. But two cations, or two anions, that have two N or O neighbours in common count as bonded only if they share a filled orbital near the gap. Formation energies have the Fermi level at the method's own valence edge, and exchange atoms with bcc Cr and fcc Al. They leave out what the glass itself gained, where undoing the defect shows a gain. If the Cr held all the change, its formal valence would be the charge plus 3. An atom's spin or share is that in its Voronoi cell. Where a state lists contacts between the film's cations, two that have an N or O neighbour in common appear only if they share a filled orbital near the gap. A real bond can be missing from that list.", "charges_tried": ["+3", "+2", "+1", "0", "−1"], "site": "4 of 6", "place_angstrom": [8.37, 3.32, 3.87], "bonds_of_the_Al_that_was_there_in_r2scan": "O at 1.71, O at 1.76, O at 1.77, O at 1.78 Å", "the_host_cells_atoms_by_number_of_bonds_in_r2scan": {"Al": {"4": 11, "5": 14, "6": 3}, "Hf": {"5": 1, "6": 5, "7": 7, "8": 1}, "O": {"3": 56, "4": 14}}, "structure_before_relaxing_made_from_the_r2scan_host": {"lattice_angstrom": [[10.934, -0.14, -0.253], [-0.141, 10.723, 0.307], [-0.256, 0.307, 10.741]], "positions_angstrom": {"Al1": [0.9, 2.64, 5.91], "Al2": [6.84, 1.38, 4.79], "Al3": [3.0, 7.56, 7.32], "Al4": [10.13, 5.94, 3.9], "Al5": [8.46, 6.09, 8.1], "Al6": [3.9, 10.09, 0.85], "Al7": [1.89, 6.0, 2.63], "Al8": [7.35, 5.9, 5.12], "Al9": [3.39, 3.3, 1.44], "Al10": [8.33, 7.01, 1.86], "Al11": [2.04, 9.38, 3.43], "Al12": [5.08, 3.22, 9.23], "Al13": [4.95, 5.26, 10.71], "Al14": [5.94, 6.22, 2.27], "Al15": [8.97, 0.22, 1.01], "Al16": [9.82, 8.04, 5.86], "Al17": [10.55, 1.04, 7.69], "Al18": [1.89, 9.73, 9.58], "Al19": [10.2, 8.96, 8.16], "Al20": [4.28, 7.53, 0.59], "Al21": [4.8, 0.83, 2.6], "Al22": [3.01, 4.69, 5.43], "Al23": [5.06, 3.91, 3.64], "Al24": [5.84, 6.25, 7.98], "Al25": [6.7, 0.94, -0.03], "Al26": [0.56, 5.75, 6.93], "Al27": [4.24, 2.04, 6.36], "Hf28": [4.0, 7.22, 4.4], "Hf29": [5.2, 9.39, 6.72], "Hf30": [0.33, 3.38, 2.32], "Hf31": [2.12, 2.41, 9.11], "Hf32": [7.44, 0.82, 7.65], "Hf33": [1.56, 6.05, 10.22], "Hf34": [10.25, 0.5, 3.95], "Hf35": [8.27, 3.82, 0.59], "Hf36": [10.69, 8.16, 0.79], "Hf37": [6.69, 8.68, 10.14], "Hf38": [0.94, 0.61, 0.81], "Hf39": [10.09, 3.58, 8.93], "Hf40": [7.44, 9.19, 4.22], "Hf41": [1.86, 10.45, 6.56], "O42": [3.47, 10.21, 2.67], "O43": [1.66, 6.58, 8.1], "O44": [9.22, 10.41, 8.23], "O45": [0.13, 1.85, 9.86], "O46": [1.21, 11.11, 8.51], "O47": [4.93, 4.64, 1.82], "O48": [6.63, 3.05, 3.89], "O49": [6.11, 0.31, 3.58], "O50": [8.25, 7.4, 5.01], "O51": [1.39, 4.44, 6.02], "O52": [7.1, 5.65, 6.84], "O53": [1.16, 10.37, 4.58], "O54": [1.91, 2.19, 1.54], "O55": [6.97, 10.4, 6.09], "O56": [7.01, 7.81, 2.64], "O57": [2.44, 1.8, 5.98], "O58": [3.19, 5.27, 3.77], "O59": [5.22, 0.73, 0.87], "O60": [6.11, 3.84, 10.69], "O61": [9.22, 3.45, 2.39], "O62": [10.06, 10.07, 0.39], "O63": [6.19, 1.78, 9.06], "O64": [8.75, 7.68, 0.3], "O65": [9.27, 7.61, 7.56], "O66": [0.29, 8.8, 9.83], "O67": [1.02, 6.71, 1.07], "O68": [3.43, 6.35, 10.47], "O69": [-0.01, 1.0, 6.14], "O70": [8.74, 4.92, 4.53], "O71": [2.76, 9.15, 8.17], "O72": [6.19, 1.91, 6.39], "O73": [0.29, 9.06, 6.97], "O74": [4.41, 7.23, 2.35], "O75": [7.53, 10.19, 0.2], "O76": [0.53, 2.8, 7.7], "O77": [6.3, 9.81, 8.47], "O78": [2.5, 0.6, 10.35], "O79": [4.18, 0.24, 6.24], "O80": [8.42, 4.79, 9.39], "O81": [3.49, 6.19, 6.14], "O82": [5.21, 9.02, 0.2], "O83": [3.61, 3.36, 10.44], "O84": [7.11, 7.07, 8.9], "O85": [5.04, 4.98, 8.83], "O86": [10.49, 1.15, 1.88], "O87": [10.36, 3.62, 0.23], "O88": [-0.1, 6.77, 5.61], "O89": [3.15, 8.67, 5.77], "O90": [0.32, 2.59, 4.22], "O91": [8.98, 2.14, 7.96], "O92": [8.61, 1.71, 4.59], "O93": [10.08, 5.15, 7.61], "O94": [7.62, 5.42, 1.79], "O95": [0.99, 9.52, 2.05], "O96": [8.11, 1.76, 0.65], "O97": [5.64, 8.34, 5.02], "O98": [4.2, 2.47, 2.83], "O99": [4.32, 3.54, 5.32], "O100": [2.15, 4.62, 1.44], "O101": [9.31, 9.54, 5.07], "O102": [4.77, 7.62, 7.74], "O103": [9.88, 7.18, 2.62], "O104": [5.92, 6.62, 0.36], "O105": [5.86, 5.68, 4.08], "O106": [2.15, 7.62, 3.52], "O107": [1.23, 4.25, 9.55], "O108": [3.85, 2.57, 8.04], "O109": [8.52, 10.3, 2.91], "O110": [0.46, 5.19, 3.32], "O111": [2.63, 8.92, 11.02], "Cr112": [8.37, 3.32, 3.87]}}, "gap_in_hse06_ev": 5.54, "gap_in_r2scan_ev": 4.41, "levels": [{"charges": "+3/+2", "above_valence_edge_in_hse06_ev": 0.32, "below_conduction_edge_in_hse06_ev": 5.22, "above_valence_edge_in_r2scan_ev": 0.02}, {"charges": "+2/+1", "above_valence_edge_in_hse06_ev": 0.41, "below_conduction_edge_in_hse06_ev": 5.12, "above_valence_edge_in_r2scan_ev": 0.02}, {"charges": "+1/0", "above_valence_edge_in_hse06_ev": 2.02, "below_conduction_edge_in_hse06_ev": 3.51, "above_valence_edge_in_r2scan_ev": 1.6}, {"charges": "0/−1", "above_valence_edge_in_hse06_ev": 4.26, "below_conduction_edge_in_hse06_ev": 1.28, "above_valence_edge_in_r2scan_ev": 3.7}], "vertical_levels": [{"from_charge": "+3", "to_charge": "+2", "above_valence_edge_in_hse06_ev": 1.69, "below_conduction_edge_in_hse06_ev": 3.85}, {"from_charge": "+2", "to_charge": "+1", "above_valence_edge_in_hse06_ev": 2.2, "below_conduction_edge_in_hse06_ev": 3.34}, {"from_charge": "+1", "to_charge": "0", "above_valence_edge_in_hse06_ev": 3.6, "below_conduction_edge_in_hse06_ev": 1.93}, {"from_charge": "0", "to_charge": "+1", "above_valence_edge_in_hse06_ev": 0.57, "below_conduction_edge_in_hse06_ev": 4.97}, {"from_charge": "0", "to_charge": "−1", "above_valence_edge_in_hse06_ev": 5.71, "below_conduction_edge_in_hse06_ev": -0.17, "notes_on_hse06": ["Here it lies within the conduction band."]}, {"from_charge": "−1", "to_charge": "0", "above_valence_edge_in_hse06_ev": 2.64, "below_conduction_edge_in_hse06_ev": 2.89}], "u_by_charge_in_hse06_ev": {"+2": 0.1, "+1": 1.61, "0": 2.23}, "states_in_hse06": [{"charge": "+3", "unpaired_electrons": 0, "lowest_of_the_charges_tried_at_fermi_levels": "below 0.32 eV", "formation_energy_in_r2scan_ev": 1.55, "correction_included_in_hse06_ev": 1.36, "bonds_of_the_added_Cr": "O at 1.59, O at 1.61, O at 1.63, O at 1.69 Å", "other_minima": [{"uncorrected_energy_over_this_in_hse06_ev": -0.46, "unpaired_electrons": 2, "carriers": "some trapped elsewhere in the film"}, {"uncorrected_energy_over_this_in_hse06_ev": 0.15, "unpaired_electrons": 2, "carriers": "some trapped elsewhere in the film"}], "unpaired_electrons_tried_in_either_method": [0, 2], "starts": {"HSE06": 5, "r²SCAN": 15}, "largest_force_ev_per_angstrom": 0.005, "relaxed_positions_of_atoms_that_moved_over_0.15_angstrom": {"Al2": [6.81, 1.09, 4.95], "Al8": [6.92, 6.42, 5.23], "Al23": [4.83, 4.05, 3.61], "Hf34": [10.43, 0.41, 3.91], "O48": [6.7, 3.29, 3.78], "O50": [8.47, 7.15, 4.79], "O55": [7.03, 10.26, 6.04], "O61": [9.01, 3.25, 2.53], "O70": [8.91, 4.61, 4.66], "O87": [10.26, 3.59, 0.34], "O89": [3.31, 8.65, 5.73], "O97": [5.9, 8.0, 5.2], "O101": [9.38, 9.43, 4.98], "O110": [0.3, 5.18, 3.3]}}, {"charge": "+2", "unpaired_electrons": 1, "carriers": "on or beside the defect", "lowest_of_the_charges_tried_at_fermi_levels": "above 0.32 eV and below 0.41 eV", "formation_energy_in_r2scan_ev": 1.57, "correction_included_in_hse06_ev": 0.68, "bonds_of_the_added_Cr": "O at 1.61, O at 1.65, O at 1.75, O at 1.76 Å", "atoms_with_most_spin": [{"atom": "Cr112", "spin": 0.99}], "other_minima": [{"uncorrected_energy_over_this_in_hse06_ev": 0.01, "unpaired_electrons": 3, "carriers": "some trapped elsewhere in the film"}], "unpaired_electrons_tried_in_either_method": [1, 3], "starts": {"HSE06": 3, "r²SCAN": 16}, "largest_force_ev_per_angstrom": 0.022, "relaxed_positions_of_atoms_that_moved_over_0.15_angstrom": {"Al4": [10.04, 6.04, 3.95], "Al8": [6.94, 6.43, 5.22], "O50": [8.46, 7.2, 4.8], "O61": [9.04, 3.28, 2.46], "O70": [8.92, 4.68, 4.72], "O89": [3.3, 8.65, 5.73], "O97": [5.9, 8.0, 5.2], "O110": [0.3, 5.2, 3.3]}}, {"charge": "+1", "unpaired_electrons": 2, "carriers": "on or beside the defect", "lowest_of_the_charges_tried_at_fermi_levels": "above 0.41 eV and below 2.02 eV", "formation_energy_in_r2scan_ev": 1.59, "correction_included_in_hse06_ev": 0.23, "bonds_of_the_added_Cr": "O at 1.67, O at 1.79, O at 1.81, O at 1.91, O at 2.20 Å", "atoms_with_most_spin": [{"atom": "Cr112", "spin": 1.94}], "unpaired_electrons_tried_in_either_method": [0, 2], "starts": {"HSE06": 2, "r²SCAN": 11}, "largest_force_ev_per_angstrom": 0.014, "relaxed_positions_of_atoms_that_moved_over_0.15_angstrom": {"Al23": [5.2, 3.87, 3.65], "O48": [6.81, 3.03, 3.96], "O61": [9.11, 3.33, 2.41], "O90": [-0.1, 2.77, 4.35], "O92": [8.59, 1.53, 4.7], "Cr112": [8.71, 3.18, 4.02]}}, {"charge": "0", "unpaired_electrons": 3, "carriers": "on or beside the defect", "lowest_of_the_charges_tried_at_fermi_levels": "above 2.02 eV and below 4.26 eV", "formation_energy_in_r2scan_ev": 3.2, "bonds_of_the_added_Cr": "O at 1.81, O at 1.87, O at 1.91, O at 1.97, O at 2.18 Å", "atoms_with_most_spin": [{"atom": "Cr112", "spin": 2.79}], "unpaired_electrons_tried_in_either_method": [1, 3], "starts": {"HSE06": 1, "r²SCAN": 10}, "largest_force_ev_per_angstrom": 0.011, "relaxed_positions_of_atoms_that_moved_over_0.15_angstrom": {"Al23": [5.21, 3.86, 3.67], "O48": [6.77, 3.02, 3.98], "O70": [8.8, 5.04, 4.45], "O90": [-0.09, 2.76, 4.37], "O92": [8.57, 1.41, 4.7], "Cr112": [8.73, 3.17, 4.09]}}, {"charge": "−1", "unpaired_electrons": 4, "carriers": "on or beside the defect", "lowest_of_the_charges_tried_at_fermi_levels": "above 4.26 eV", "formation_energy_in_r2scan_ev": 6.9, "correction_included_in_hse06_ev": 0.06, "bonds_of_the_added_Cr": "O at 1.92, O at 1.95, O at 1.97, O at 1.98 Å", "atoms_with_most_spin": [{"atom": "Cr112", "spin": 3.63}], "other_minima": [{"uncorrected_energy_over_this_in_hse06_ev": 0.65, "unpaired_electrons": 2, "carriers": "some trapped elsewhere in the film"}], "unpaired_electrons_tried_in_either_method": [0, 2, 4], "starts": {"HSE06": 3, "r²SCAN": 13}, "largest_force_ev_per_angstrom": 0.016, "relaxed_positions_of_atoms_that_moved_over_0.15_angstrom": {"O48": [6.47, 2.98, 4.05], "O50": [8.11, 7.57, 5.24], "O61": [9.35, 3.59, 2.35], "O70": [8.68, 5.26, 4.34], "O92": [8.53, 1.46, 4.51], "Cr112": [8.41, 3.36, 4.01]}}]}